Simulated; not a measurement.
{"formula": "MgP2O6", "space_group": "C2/c", "property": "point defect", "of": {"defect": "F on O's site", "site": ["O", "8f", 0.0289, 0.3809, 0.4033]}, "method": {"name": "DD-RSH-CAM supercell at one k-point, with the atoms held where r²SCAN left them after a search in PBEsol, and corrected for its size", "program": "VASP 6.6.1, with our DFT code for the band gap and the permittivities, and pydefect 0.10.1 for the correction", "known_error": "Seventeen donors' levels were 0.19 eV from measured ones on average, but the six deeper than 0.1 eV were 0.4 off and the worst 1.7."}, "notes": ["Only the nearest neighbours are listed, so longer bonds may be left out.", "In our tests on nine oxides of Zn, Cd or main-group metals, DD-RSH-CAM's gap was always wider than the measured one, by 0.7 eV on average. So this gap may be too wide, and levels may lie nearer one edge or both than is given.", "The remaining notes are on the crystal's structure and ground state.", "The gap in r²SCAN is typically 20 to 30% too narrow, by our tests."], "caution": "Some of these results are doubtful; see the notes after them.", "structure": {"cell": {"a": 11.749, "b": 8.261, "c": 9.982, "beta": 119.04}, "sites": [["Mg", "4c", 0.25, 0.25, 0], ["Mg", "4e", 0, 0.5526, 0.25], ["P", "8f", 0.0088, 0.2383, 0.4768], ["P", "8f", 0.1972, 0.0096, 0.6967], ["O", "8f", 0.0289, 0.3809, 0.4033], ["O", "8f", 0.0493, 0.2588, 0.9185], ["O", "8f", 0.0759, 0.1072, 0.1517], ["O", "8f", 0.1444, 0.146, 0.5665], ["O", "8f", 0.2016, 0.4191, 0.8246], ["O", "8f", 0.2333, 0.0795, 0.8474]], "relaxed_in": "r²SCAN", "starting_structure": "a calculated one from the Materials Project"}, "values": {"host_band_gap_eV": 10.69, "stable_charges": [1, -1], "transition_levels": [{"charges": "+1/-1", "above_valence_band_eV": 7.19, "below_conduction_band_eV": 3.51}]}, "ground_state": {"method": "r²SCAN", "program": "our DFT code", "energy_above_hull_meV_per_atom": 0, "magnetic_order": "none"}, "notes_on_the_results": {"notes": ["Charges from +1 to −1 were calculated, in a supercell of 108 atoms whose images lie 10.0 Å apart. There, at one mean-value k-point, away from Γ, VASP relaxed twelve defect structures with PBEsol, and then, with r²SCAN, the best at each charge that the defect held. A relaxation stops, often at its first step in the second functional, once it is predicted to gain under 4 meV more in the first or 8 meV in the second, and that gain is counted. One that runs out of steps may have up to 50 meV left. The size correction (after Kumagai and Oba) uses a static permittivity of 4.6 to 6.0 by axis. Of three sites it is on the one that is lowest at a charge of +1, by 0.42 and 1.42 eV in PBEsol. Its other charges were started only there, and on another site its levels may differ. Of the six sites that O has, only three were calculated.", "VASP then ran DD-RSH-CAM on three of the defect's structures and on the perfect cell, with the atoms held. Those are the states that were stable in r²SCAN or might become so, and the hybrid hasn't tested any other charge. The valence-band top is the perfect cell's highest level, moved by r²SCAN's step from its k-point to the true top, and the gap of 10.7 eV is DD-RSH-CAM's by our DFT code. DD-RSH-CAM's share of exact exchange falls from 100% at short range to 40% at long range, which is the inverse of the crystal's electronic permittivity, and is half way between at 0.3 Å.", "As the Fermi level rises through the gap, the defect's charge goes from +1 to −1. (+1/−1) lies 7.19 eV above the valence-band top and 3.51 eV below the conduction-band bottom. It takes more than one electron at once (negative U), and there the charge 0 lies 0.37 eV higher.", "Counting from the valence-band top, the study from r²SCAN's energies, in HSE06's gap of 7.7 eV, has (+1/−1) at 4.94 eV. That puts (+1/−1) 2.80 eV below HSE06's conduction-band bottom.", "At a charge of +1, it has 1 P at 1.54 Å, where O had 1 P at 1.47 Å and 1 Mg at 1.99 Å (of which 1 Mg is now 2.37 Å away). At a charge of −1, it has 1 P at 1.93 Å and 1 Mg at 1.97 Å, where O had 1 P at 1.47 Å and 1 Mg at 1.99 Å, and lies 0.9 Å off the site.", "At a charge of −1, DD-RSH-CAM leaves a force of 1.6 eV/Å, net of any in the perfect cell, on an atom, so that state might gain up to some tenths of an eV by relaxing.", "Another form of this crystal is 2 meV per atom lower, so this one may be unstable to a distortion that this supercell can't hold."]}, "run_times": {"this_property": ["Our DFT code, r²SCAN DFPT permittivity and Born charges with their ground state (36 atoms, 30 k-points, further k-points of its own for the field's response): 28 s on 16 vCPUs (AMD EPYC).", "Our DFT code, RPA@r²SCAN dielectric matrix at one q-point with its ground state (36 atoms, 2 k-points, 1,767 empty bands, 150 eV screening cutoff): 60 s on 16 vCPUs (AMD EPYC).", "Our DFT code, DD-RSH-CAM single point (36 atoms, 16 k-points): 96 s on 16 vCPUs (AMD EPYC).", "Our DFT code, DD-RSH-CAM's screened stand-in single point with band energies (36 atoms, 16 k-points, bands at 1 k-point): 1.8 min on 16 vCPUs (AMD EPYC).", "Our DFT code, r²SCAN single point (36 atoms, 30 k-points): 37 s on 4 vCPUs (AMD EPYC).", "Our DFT code, HSE06 single point with band energies (36 atoms, 16 k-points, bands at 1 k-point): 1.8 min on 16 vCPUs (AMD EPYC).", "Our DFT code, r²SCAN single point with band energies (36 atoms, 48 k-points, bands at 4 k-points): 10 s on 16 vCPUs (AMD EPYC).", "Our DFT code, r²SCAN DFPT Γ-point phonons, permittivity and Born charges with their ground state (36 atoms, 30 k-points, further k-points of its own for the field's response): 94 s on 16 vCPUs (AMD EPYC).", "pydefect, finite-size charge corrections, 13 runs: 2 to 3 s each on 4 vCPUs, summing to 34 s.", "Its runs, timed or not, include those on the perfect crystal, and the semilocal search for the defect's structures."]}}